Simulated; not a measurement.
{"material": "amorphous SiO₂/largely crystalline HfO₂ with an oxide layer of Sr", "family": "dipole layers between amorphous silica and largely crystalline hafnia", "design": {"dopant": "Sr", "codopant": null, "share": 50}, "added_cations_1e14_per_cm2": {"Sr": 7.26}, "method": "Learned potentials made this structure. NEP89 quenched the two films, and PET-MAD relaxed them, and then, with every mass set to 25 u, melted the middle of the stack at 5000 K, held it at 3200 K for 4.5 ps, cooled it to 1400 K in 9 ps and then to 100 K, and relaxed it. r²SCAN at 500 eV (PAW, Γ point, dipole correction) then relaxed it for up to 12 steps, towards 0.12 eV/Å. Atoms tagged 0 stayed where the potentials put them, and those tagged 2 moved as one body. The undoped stacks' and crystalline oxides' values were calculated beforehand in the DFT code, with the same PAW files. A threshold shift is the vacuum step of a blank, which is the same stack with a layer of HfO₂, less this stack's.", "check_against_measurements": "This method missed its check: for six elements, differences between mean shifts were 0.32 V off, where 0.25 was allowed and predicting no change gives 0.44. That supports a large change's direction, and not its size. The other quantities are unchecked. Measured with Sr alone, in other stacks: the most negative of five caps of unknown dose (Kirsch et al., Applied Physics Letters, 2008), whose shifts were 0.25 to 0.6 V in size (Sivasubramani et al., VLSI Symposium 2007).", "limits": "There is no silicon channel, gate metal or fixed charge, and the layer was put at the interface by hand. The potentials have no explicit long-range electrostatics. PET-MAD's energies favour large dipoles more than r²SCAN's do, so it probably exaggerates differences between layers. The slab's free faces can set its gap. The melt's height is fixed by an assumed volume for each oxide, which the added thickness mostly repeats.", "note": "This is one small glass. Its step scatters from glass to glass by 0.6 to 1.2 V, depending on the layer, so only the mean of many is a prediction. A state's shares are as the DFT code divides it among the atoms, and another division would give other shares.", "zero_of_the_shifts": "The blank only adds HfO₂ to HfO₂, which should shift nothing, yet its vacuum step lies 0.26 ± 0.05 V from that of the stack with no layer, for an unknown cause. So the zero of these shifts is unsure by about that much, and those from the blank were mostly more negative than the measured ones.", "threshold_shift_of_all_cells_V": {"mean": -1.185, "standard_error": 0.085, "cells": 127, "mean_from_the_stack_with_no_layer": -0.909}, "r2SCAN": {"vacuum_step_hafnia_less_silica_eV": -0.68, "slab_gap_eV": 4.004, "highest_filled_state_shares": {"O": 0.95, "Si": 0.01, "Hf": 0.02, "Sr": 0.02}, "lowest_empty_state_shares": {"O": 0.4, "Si": 0.0, "Hf": 0.6, "Sr": 0.0}, "threshold_shift_V": -0.285, "largest_force_left_eV_per_angstrom": 0.102, "dopants": {"Sr": {"effective_coordination_number": 4.93, "oxygen_bond_angstrom": 2.514, "share_of_its_oxygens_on_Si": 0.58, "share_of_its_oxygens_on_Hf": 0.42}}, "Si_O_Si_bridges": 41, "oxygens_on_one_Si": 14, "O_O_bonds": 0}, "HSE06_on_that_structure": {"vacuum_step_hafnia_less_silica_eV": -0.836, "slab_gap_eV": 4.956}, "structure_from_the_learned_potentials": {"cell_angstrom": [10.5, 10.5, 29.0], "elements": "O Si Si Si O O O Si O O O O O O O Si O O Si Si O O Si O O Si O O Si O Si O Si O Si O O O Si O O O O O Si Si O O O Si O O O O Si O O Si O O O O O Si O Si O Si Si Si O O O O Hf O O O Hf Hf O Hf O Hf Hf O O Hf O O O O Hf O O O O Hf Hf O O O Hf O O Hf O O O O Hf O Hf Hf O O Hf Hf Hf O O O O O O O O O Hf O O Hf Hf Hf Hf O O O O Hf O O O O O Sr Sr O Sr O Sr Sr O O O Sr O O Sr Sr", "tags": "0001010110010101001110110111000101111000000100001001010101111010110001011212121111122222121211121222222211212221121212112122121111212212112221111111111111111111", "positions_angstrom": [[7.743, 0.365, 5.529], [9.655, 6.299, 8.148], [7.18, 1.645, 6.404], [9.741, 7.267, 10.971], [1.966, 5.513, 5.731], [2.688, 4.142, 9.582], [10.245, 7.582, 7.363], [1.892, 8.908, 10.166], [2.03, 2.163, 10.936], [6.762, 8.245, 5.334], [7.498, 1.3, 7.982], [7.921, 2.68, 10.731], [8.402, 5.485, 7.497], [7.524, 2.968, 14.044], [0.429, 5.288, 8.069], [8.707, 1.948, 13.611], [3.124, 0.401, 6.755], [3.268, 7.054, 7.493], [2.714, 4.766, 17.797], [1.747, 3.781, 10.862], [5.62, 1.668, 11.605], [9.973, 4.476, 5.778], [6.262, 3.315, 15.091], [5.776, 8.269, 11.326], [5.882, 6.712, 7.322], [9.518, 2.805, 11.057], [7.143, 7.538, 13.581], [7.217, 0.033, 10.128], [1.796, 0.036, 7.625], [5.55, 1.588, 6.205], [4.544, 6.226, 8.08], [1.628, 10.304, 10.936], [3.195, 3.532, 8.172], [9.192, 6.544, 9.635], [7.114, 1.276, 11.222], [7.982, 0.832, 12.609], [2.324, 4.446, 12.155], [1.057, 1.199, 8.52], [6.973, 10.341, 8.531], [4.412, 6.795, 5.195], [4.245, 4.676, 7.698], [9.366, 8.758, 5.343], [4.045, 2.17, 8.28], [10.173, 6.34, 12.177], [7.913, 9.271, 5.924], [8.308, 4.665, 6.1], [7.144, 5.593, 5.296], [2.264, 9.379, 8.671], [5.688, 4.65, 14.376], [2.872, 6.86, 5.916], [5.365, 10.351, 8.173], [4.609, 6.442, 9.71], [7.734, 9.245, 7.572], [3.21, 8.369, 10.905], [6.051, 6.814, 5.71], [10.033, 1.331, 10.606], [7.751, 3.126, 6.074], [7.087, 7.45, 11.957], [3.837, 5.996, 17.584], [4.134, 6.544, 12.458], [0.582, 8.038, 10.386], [1.903, 3.441, 7.16], [6.955, 5.885, 11.612], [0.908, 4.65, 6.637], [7.145, 3.722, 16.423], [4.458, 7.328, 11.096], [0.64, 10.018, 6.654], [0.274, 8.526, 6.163], [4.538, 0.976, 7.323], [1.062, 1.123, 10.179], [1.712, 7.989, 5.525], [8.46, 8.192, 11.401], [3.586, 9.437, 17.392], [2.125, 5.722, 21.984], [7.101, 0.566, 18.373], [10.098, 2.227, 21.777], [5.265, 9.481, 14.567], [2.126, 9.223, 21.986], [4.497, 2.316, 19.728], [4.888, 5.935, 19.572], [6.478, 5.866, 18.264], [10.425, 5.704, 19.64], [3.62, 7.631, 19.537], [3.592, 9.221, 23.384], [6.256, 0.478, 22.282], [7.372, 2.229, 21.985], [4.844, 5.727, 21.8], [6.256, 7.476, 22.282], [8.328, 7.646, 16.673], [4.887, 0.475, 23.757], [0.713, 3.883, 20.16], [7.702, 3.978, 23.801], [10.269, 9.062, 19.628], [9.159, 4.578, 18.496], [6.817, 0.382, 16.48], [7.369, 9.228, 21.987], [8.538, 9.681, 18.83], [3.592, 2.221, 23.384], [8.849, 2.226, 23.365], [10.141, 7.477, 23.732], [7.7, 0.479, 23.8], [10.097, 5.726, 21.777], [3.591, 5.721, 23.382], [4.844, 9.227, 21.801], [0.935, 7.475, 20.205], [10.254, 2.181, 19.496], [2.444, 7.471, 23.8], [1.397, 5.766, 18.202], [2.444, 3.972, 23.8], [4.887, 7.473, 23.757], [1.012, 0.472, 22.265], [5.984, 0.515, 20.173], [4.681, 0.234, 15.899], [1.012, 3.971, 22.262], [2.291, 3.82, 16.634], [2.443, 0.471, 23.805], [7.235, 3.894, 18.379], [8.849, 5.725, 23.364], [10.31, 7.447, 16.101], [9.038, 7.242, 19.526], [10.142, 3.973, 23.733], [2.024, 7.356, 15.829], [10.139, 0.476, 23.732], [4.887, 3.975, 23.758], [5.981, 4.061, 20.115], [4.845, 2.228, 21.801], [6.01, 9.207, 18.295], [0.652, 8.635, 17.791], [2.544, 7.765, 17.686], [6.114, 7.464, 20.197], [2.126, 2.22, 21.986], [7.443, 7.735, 18.45], [1.011, 7.472, 22.262], [8.848, 9.226, 23.365], [4.54, 9.455, 19.643], [7.371, 5.727, 21.985], [0.117, 3.866, 10.502], [8.272, 2.149, 19.048], [7.702, 7.476, 23.799], [6.256, 3.977, 22.283], [10.097, 9.226, 21.777], [0.317, 1.824, 17.729], [0.526, 0.399, 20.121], [5.238, 2.094, 15.155], [10.225, 8.845, 14.867], [7.888, 9.568, 14.708], [5.096, 4.258, 11.936], [10.228, 5.746, 15.118], [3.962, 0.179, 12.674], [3.03, 0.505, 14.876], [0.986, 0.192, 15.991], [10.411, 3.611, 16.253], [9.62, 2.974, 12.684], [3.476, 4.097, 19.153], [5.74, 2.256, 18.212], [1.641, 6.255, 13.488], [3.476, 0.657, 19.567], [9.558, 1.371, 14.806], [8.394, 5.341, 13.564], [5.092, 6.975, 14.772]]}, "structure_after_r2SCAN": {"cell_angstrom": [10.5, 10.5, 29.0], "elements": "O Si Si Si O O O Si O O O O O O O Si O O Si Si O O Si O O Si O O Si O Si O Si O Si O O O Si O O O O O Si Si O O O Si O O O O Si O O Si O O O O O Si O Si O Si Si Si O O O O Hf O O O Hf Hf O Hf O Hf Hf O O Hf O O O O Hf O O O O Hf Hf O O O Hf O O Hf O O O O Hf O Hf Hf O O Hf Hf Hf O O O O O O O O O Hf O O Hf Hf Hf Hf O O O O Hf O O O O O Sr Sr O Sr O Sr Sr O O O Sr O O Sr Sr", "tags": "0001010110010101001110110111000101111000000100001001010101111010110001011212121111122222121211121222222211212221121212112122121111212212112221111111111111111111", "positions_angstrom": [[7.743, 0.365, 5.529], [9.655, 6.299, 8.148], [7.18, 1.645, 6.404], [9.725, 7.229, 10.973], [1.966, 5.513, 5.731], [2.688, 4.119, 9.587], [10.245, 7.582, 7.363], [1.872, 8.878, 10.156], [2.031, 2.108, 10.916], [6.762, 8.245, 5.334], [7.498, 1.3, 7.982], [7.909, 2.667, 10.678], [8.402, 5.485, 7.497], [7.414, 2.946, 13.889], [0.429, 5.288, 8.069], [8.636, 1.938, 13.556], [3.124, 0.401, 6.755], [3.268, 7.054, 7.493], [2.737, 4.731, 17.582], [1.749, 3.728, 10.858], [5.59, 1.665, 11.524], [9.973, 4.476, 5.778], [6.203, 3.294, 14.997], [5.773, 8.243, 11.282], [5.882, 6.712, 7.322], [9.499, 2.788, 11.027], [7.078, 7.47, 13.543], [7.22, 0.01, 10.117], [1.796, 0.036, 7.625], [5.55, 1.588, 6.205], [4.544, 6.226, 8.08], [1.556, 10.258, 10.933], [3.195, 3.532, 8.172], [9.162, 6.56, 9.615], [7.089, 1.276, 11.175], [7.952, 0.813, 12.546], [2.342, 4.344, 12.166], [1.057, 1.199, 8.52], [6.973, 10.341, 8.531], [4.412, 6.795, 5.195], [4.245, 4.676, 7.698], [9.366, 8.758, 5.343], [4.045, 2.17, 8.28], [10.132, 6.25, 12.14], [7.913, 9.271, 5.924], [8.308, 4.665, 6.1], [7.144, 5.593, 5.296], [2.264, 9.379, 8.671], [5.629, 4.65, 14.333], [2.872, 6.86, 5.916], [5.365, 10.351, 8.173], [4.586, 6.436, 9.697], [7.734, 9.245, 7.572], [3.216, 8.39, 10.884], [6.051, 6.814, 5.71], [10.01, 1.31, 10.59], [7.751, 3.126, 6.074], [7.064, 7.406, 11.921], [3.85, 5.972, 17.393], [4.095, 6.525, 12.42], [0.6, 7.959, 10.394], [1.903, 3.441, 7.16], [6.934, 5.85, 11.55], [0.908, 4.65, 6.637], [7.166, 3.673, 16.278], [4.443, 7.32, 11.078], [0.64, 10.018, 6.654], [0.274, 8.526, 6.163], [4.538, 0.976, 7.323], [1.033, 1.089, 10.171], [1.712, 7.989, 5.525], [8.457, 8.163, 11.424], [3.603, 9.372, 17.214], [2.108, 5.656, 21.812], [7.098, 0.492, 18.197], [10.081, 2.16, 21.606], [5.214, 9.466, 14.388], [2.109, 9.156, 21.815], [4.503, 2.248, 19.551], [4.885, 5.872, 19.392], [6.478, 5.795, 18.104], [10.44, 5.64, 19.478], [3.618, 7.57, 19.365], [3.575, 9.155, 23.212], [6.239, 0.412, 22.111], [7.354, 2.163, 21.813], [4.826, 5.661, 21.628], [6.239, 7.41, 22.111], [8.293, 7.596, 16.511], [4.87, 0.409, 23.585], [0.727, 3.826, 19.996], [7.685, 3.912, 23.629], [10.248, 9.001, 19.472], [9.165, 4.51, 18.358], [6.771, 0.312, 16.313], [7.352, 9.161, 21.816], [8.542, 9.611, 18.635], [3.574, 2.154, 23.213], [8.831, 2.16, 23.193], [10.124, 7.41, 23.56], [7.683, 0.413, 23.628], [10.08, 5.659, 21.606], [3.574, 5.655, 23.21], [4.826, 9.16, 21.629], [0.937, 7.418, 20.022], [10.27, 2.128, 19.329], [2.426, 7.404, 23.629], [1.418, 5.699, 18.038], [2.427, 3.905, 23.628], [4.87, 7.406, 23.586], [0.995, 0.405, 22.094], [5.987, 0.449, 19.999], [4.634, 0.188, 15.742], [0.995, 3.905, 22.091], [2.319, 3.851, 16.365], [2.426, 0.405, 23.634], [7.244, 3.818, 18.231], [8.831, 5.659, 23.193], [10.275, 7.438, 15.972], [9.038, 7.18, 19.376], [10.125, 3.907, 23.561], [2.01, 7.324, 15.684], [10.122, 0.41, 23.561], [4.87, 3.909, 23.587], [5.975, 3.992, 19.949], [4.827, 2.162, 21.63], [6.016, 9.129, 18.13], [0.636, 8.599, 17.629], [2.527, 7.727, 17.535], [6.1, 7.403, 20.028], [2.109, 2.154, 21.815], [7.446, 7.663, 18.302], [0.994, 7.406, 22.091], [8.83, 9.159, 23.193], [4.553, 9.382, 19.482], [7.354, 5.66, 21.814], [0.127, 3.824, 10.477], [8.299, 2.063, 18.84], [7.685, 7.41, 23.628], [6.239, 3.911, 22.112], [10.08, 9.16, 21.606], [0.408, 1.808, 17.588], [0.513, 0.335, 19.951], [5.175, 2.082, 15.076], [10.191, 8.808, 14.71], [7.846, 9.525, 14.55], [5.06, 4.224, 11.93], [10.204, 5.717, 15.04], [3.904, 0.185, 12.539], [2.985, 0.468, 14.726], [0.946, 0.162, 15.827], [10.436, 3.58, 16.11], [9.587, 2.954, 12.654], [3.491, 4.031, 18.921], [5.76, 2.194, 18.053], [1.609, 6.172, 13.44], [3.492, 0.588, 19.382], [9.464, 1.372, 14.768], [8.331, 5.311, 13.562], [5.009, 6.959, 14.756]]}, "run_times": ["melt and quench of 2 cells with the learned potential PET-MAD, 64 runs (160 atoms): 2,060 to 5,392 s each on 4 vCPUs (AMD EPYC, Intel Xeon).", "r²SCAN relaxation, 127 runs (160 atoms): 83 to 706 s each on 16 vCPUs (AMD EPYC, Intel Xeon).", "HSE06 single point, 4 runs (160 atoms): 406 to 810 s each on 16 vCPUs (AMD EPYC, Intel Xeon)."]}